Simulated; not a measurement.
{"formula": "EuB6", "space_group": "Pm-3m", "property": "relaxed structure and ground state", "method": {"name": "BLYP", "program": "dft", "in_general": "The crystal is relaxed with density functional theory in a plane-wave PAW code, using BLYP, a GGA functional, with spin. DFT starts from a learned potential's guess (PET-MAD or PET-OMat) where that lies near the starting structure, and from the starting structure too where the guess goes far. A few collinear magnetic orders are tried wherever a moment survives, and the relaxation keeps the starting symmetry unless such an order lowers it. All this is at 0 K, for perfectly ordered crystals, without zero-point energy, spin–orbit coupling, a Hubbard U or long-range dispersion forces."}, "notes": ["Eu's 4f electrons are in the valence. Functionals often place such levels poorly, and we haven't tested BLYP on them."], "caution": "Some of these results are doubtful; see the notes after them.", "values": {"volume_Å3_per_atom": 10.48, "density_g_per_cm3": 4.91, "formation_energy_eV_per_atom": -0.511, "band_gap_eV": 0.0, "magnetic_order": "ferromagnetic", "net_spin_moment_μB_per_formula_unit": 6.85, "largest_atomic_spin_moment_μB": 6.7}, "structure": {"cell": {"a": 4.186}, "sites": [["Eu", "1a", 0, 0, 0], ["B", "6f", 0.2017, 0.5, 0.5]], "relaxed_in": "BLYP", "starting_structure": "a measured one from the Crystallography Open Database", "before_relaxation": {"space_group": "Pm-3m", "cell": {"a": 4.19}, "sites": [["Eu", "1a", 0, 0, 0], ["B", "6f", 0.2043, 0.5, 0.5]]}}, "measured": ["Measured at an unlisted temperature: a = 4.190 Å (Tarascon et al., Solid State Communications, 1981; COD 1008905). The relaxed volume is 0.3% smaller. In the measured cell, the relaxed fractional coordinates put every atom within 0.02 Å of its measured place."], "notes_on_the_results": {"notes": ["Relaxed EuB₆: space group Pm-3m, 7 atoms in the primitive cell, 10.48 Å³ per atom, 4.91 g/cm³", "Neighbours: Eu has 24 B at 3.08 Å. B has 5 B (1 at 1.69 and 4 at 1.77 Å) and 4 Eu at 3.08 Å.", "Formation energy: −0.511 eV per atom, from bcc Eu (space group Im-3m, antiferromagnetic in BLYP) and α-rhombohedral B (space group R-3m).", "Magnetism: undecided, since the lowest states are too close to rank with confidence. One has opposed spins and no net moment, and the results here are for another, which is ferromagnetic, with a net moment of 6.85 μB per formula unit (μ₀M = 1.087 T). The moments within atomic spheres, whose radii are about 0.4 of each atom's shortest bond and so grow with it, are Eu 6.70 μB.", "This is the lowest state found from four collinear starts. On the structure relaxed from parallel spins, rougher runs with fewer k-points give the states these energies in meV per Eu, by the share of Eu–Eu pairs that are opposed: 2/3 at 4.19 Å, −2.4; parallel, 0; 1/3 at 4.19 Å, +1.4; all at 4.19 Å, +4.8. With the full k-points, and relaxed only where that promised a gain, the best other state lies 1.3 meV per Eu higher.", "Band gap (BLYP): none, so it is a metal. Its electrons could fill whole bands, but these overlap the next by at least 0.72 eV. The density of states at the Fermi level, averaged over about 0.1 eV, is 0.28 per eV per atom. Its spin polarisation is 85%, in favour of the majority spin."]}, "run_times": {"this_calculation": ["BLYP single point, 8 runs (spin-polarised): from 2 s (7 atoms, 128 k-points) to 20 s (14 atoms, 686 k-points) on 4 vCPUs, summing to 49 s.", "BLYP relaxation (7 atoms, 9×9×9 k-mesh, spin-polarised, 6 steps): 14 s on 4 vCPUs (AMD EPYC).", "BLYP single point with band energies (7 atoms, 1,372 k-points, bands at 118 k-points, spin-polarised): 6 s on 4 vCPUs (AMD EPYC).", "Together these used 4.6 vCPU-minutes."]}}